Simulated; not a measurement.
{"subject": "A step of wet etching: the Si–Si bond of Si(OH)F–Si on an edge of a ten-atom cage cut from silicon and capped with H, as on a (100) face, attacked in water by water, helped by H₃PO₄, with 3 further water molecules", "context": "The cluster is a free molecule that stands for one site of silicon, with no lattice to hold it. The etchant is met in hot phosphoric acid. Clusters and etchants are crossed systematically, so this needn't be a workable etch, and one step's rate isn't a film's etch rate.", "cluster_smiles": "O[Si:1]1(F)[SiH]2[SiH2][SiH]3[SiH2][SiH]([SiH2]2)[SiH2][SiH:2]1[SiH2]3", "etchant_smiles": "[OH2:3].OP(O)(O)=O", "numbered_atoms": "1 is the centre, 2 leaves it, and 3 or an atom like it attacks. Protons on N, O, S and halogens are free to move, so the names are of the starting forms.", "total_charge": 0, "method": {"search": "A learned potential (OrbMol-v2), with a correction for the solvent that we fitted to DFT, searched at random for the complexes, intermediates and saddles, with protons passing directly or by way of the other molecules. It kept only paths on which the named etchant breaks the named bond, though a water may bind the centre too, and which leave the cluster's other bonds whole. So an attack by another of the molecules, on another bond or on a capping group may be faster. Most of that search ran on a quicker network that we taught to copy the potential, which then refined the lowest. All structures are closed shells, so no path by way of radicals, or of the solid's own electrons and holes, was searched.", "structures_and_vibrations": "B3LYP-D4 in PySCF, in a C-PCM continuum of water with SMD's radii (but at least 2 Å for metals), then converged the lowest candidates, followed each saddle downhill to both its ends by relaxations in short steps, and gave the vibrations, by differences of its forces. Its basis is def2-SVP on H to F, and def2-TZVP on heavier atoms without the main groups' f functions, with diffuse functions on N, chalcogens and halogens. Every structure, vibration and energy here is from DFT or beyond. ", "energies": "Final energies are single points by PySCF, in the def2-TZVPD basis with density fitting, in SMD's continuum of water at 25 °C, with SMD18's radii for Br and I and at least 2 Å for each metal. Elements past Kr have def2's scalar-relativistic core potentials, and there is no other relativity, no spin–orbit coupling and no counterpoise correction. The second continuum is C-PCM, with 1.2 times the van der Waals radii (1.32 Å for H, and at least 2.4 Å for metals) and no surface tensions. The values in a vacuum are on the same structures. There most ions with two or more negative charges don't bind their last electrons, which only the basis holds in. CCSD(T) is a composite estimate of its basis limit in a vacuum, with ωB97M-V's solvation energy added: Hartree–Fock in quadruple zeta, MP2's correlation extrapolated from triple and quadruple zeta (both by PySCF), and Psi4's DLPNO-CCSD(T) less its local MP2 in triple zeta, with its normal cut-offs, but for a tight one on pairs and looser ones on triples. The bases are jun-cc-pV(n+d)Z for H, B to F and Al to Cl, cc-pwCVnZ for the d block, and aug-cc-pwCVnZ less its highest diffuse shell for the heavier p block, with core potentials from Cu on. The d block's outer cores and the heavier p block's d shells are correlated, and other cores are frozen. On 14 small reactions of ours, the local approximation was 0.014 eV (0.6% of their mean size) from canonical CCSD(T) on average, and at most 0.04 eV (3%), and bound every complex a little too weakly.", "charges_and_bond_orders": "Charges, Wiberg's bond orders (both in intrinsic atomic orbitals) and frontier levels are ωB97M-V's in SMD. Atoms are numbered by their lines in that point's own structure, and angles are in degrees.", "free_energies": "A free energy adds to each method's energy the zero-point and thermal terms of a rigid rotor and harmonic oscillator, with Grimme's free-rotor entropy for soft modes, at 1 mol/L. Each state is the lowest arrangement that was found for it, with no symmetry number or entropy of conformers, so values are for one bond. Changes of conformer and of hydrogen bonds, the moves of protons away from an intermediate's centre or within the reactants' and products' complexes, and a metal's uptake of water are all taken to be fast.", "barriers_and_rates": "The barrier is the largest rise in free energy along the path, from the separate reactants, their complex, or any intermediate that is reached before that rise's top. B3LYP-D4, with estimated thermal terms, judges which minima off the path are so reached. But where such a minimum seemed deep enough to raise the barrier, and its way in lay within about 30 kJ/mol of that top, ωB97M-V at 25 °C settles it for all methods. Every method's barrier is along the path that is lowest by ωB97M-V, which needn't be its own lowest. Rates are Eyring's, with no tunnelling or recrossing. The continuum is that of pure water at 25 °C at every temperature, which is a rough stand-in for a hot or concentrated bath, and its own entropy is counted in the energy. Bringing molecules together costs a gas's entropy here, so a barrier from the separate reactants probably grows too fast with temperature, by roughly 15 kJ/mol in 100 K, and these rates give no reliable activation energy."}, "known_errors": "These calculations missed their check against measurements, in every method. On 31 measured rates of molecules in water, ωB97M-V's barriers are 13 kJ/mol (17%) off on average, which is over a hundredfold in rate. It orders 49 of 53 clearly different pairs of molecules' rates rightly, but its differences are about as far off as the measured ones are large. Against 19 etch rates of Si, Ge and their compounds, each taken as one site's barrier, it's 27 kJ/mol (30%) off, and orders only 16 of 21 clear pairs rightly, so it doesn't predict selectivities. Its 22 activation energies are 30 kJ/mol (51%) too low on average. No molecule tested an oxidation, fluoride's attack on Si, or any bond of Si or Ge but Si–O, and nothing tested HfO₂, ZrO₂, a low-k film or any III–V compound but AlN. For Si–Si and Si–H bonds, ωB97M-V's barriers are 4 kJ/mol (5%) off on average against five etch rates of silicon, in baths with no oxidant. Water's own path also runs in such a bath, so a barrier above water's doesn't mean that this etchant slows the step. In our own tests, three new searches in place of the one, with an earlier and less thorough way of following them up, moved 102 barriers by 4 kJ/mol (6%) on average, 13 of them by over 10, and by at most 26. Converging and vibrating the structures again in a triple-zeta basis on every atom moved 21 smaller cases' barriers by 1.2 kJ/mol (1.4%) on average, and by at most 4. The forces leave out the grid's response. Adding it, on a finer grid, moved 34 structures' free energies by 0.3 kJ/mol on average (0.4% of a typical barrier), and by at most 3.", "separate_reactants": {"about": "The zero of every level is the cluster alone at 1 mol/L, and the etchant together with its waters at 1 mol/L, each in the continuum.", "cluster": {"centre": "Si2", "centre's_charge": 1.17, "centre's_neighbours": [{"atoms": "Si2–Si11", "group": "SiH(Si)(Si), which leaves", "length_ang": 2.345, "bond_order": 0.93, "charge": -0.03}, {"atoms": "Si2–O1", "group": "OH", "length_ang": 1.651, "bond_order": 0.8, "charge": -0.89, "hydrogen_bonds_accepted": 0, "angle_from_the_leaving_atom": 107}, {"atoms": "Si2–F3", "group": "F", "length_ang": 1.641, "bond_order": 0.6, "charge": -0.59, "hydrogen_bonds_accepted": 0, "angle_from_the_leaving_atom": 108}, {"atoms": "Si2–Si4", "group": "SiH(Si)(Si)", "length_ang": 2.351, "bond_order": 0.92, "charge": -0.05, "angle_from_the_leaving_atom": 113}], "highest_filled_eV": -9.118, "lowest_empty_eV": 0.292}, "etchant_with_its_waters": {"molecules": "H₃PO₄ + 4 H₂O", "highest_filled_eV": -11.133}}, "mechanism": "associative: the centre takes a new group, and the bond breaks afterwards", "lowest_path_found": [{"point": "the reactants' complex", "molecules": "Si₁₀H₁₅OF + H₃PO₄ + 4 H₂O", "free_energy_at_25_C_kJ_per_mol": {"ωB97M-V": 9.6, "PBE0-D3(BJ)": 2.3, "r²SCAN-D4": 4.7, "LC-ωPBE-D3(BJ)": 4.8, "ωB97M-V in C-PCM": 15.7}, "energy_without_thermal_terms_by_ωB97M-V_kJ_per_mol": -48.0, "centre": "Si2", "centre's_charge": 1.16, "centre's_neighbours": [{"atoms": "Si2–Si11", "group": "SiH(Si)(Si), which leaves", "length_ang": 2.348, "bond_order": 0.93, "charge": -0.03}, {"atoms": "Si2–O1", "group": "OH", "length_ang": 1.645, "bond_order": 0.8, "charge": -0.89, "hydrogen_bonds_accepted": 1, "angle_from_the_leaving_atom": 109}, {"atoms": "Si2–F3", "group": "F", "length_ang": 1.642, "bond_order": 0.6, "charge": -0.59, "hydrogen_bonds_accepted": 0, "angle_from_the_leaving_atom": 108}, {"atoms": "Si2–Si4", "group": "SiH(Si)(Si)", "length_ang": 2.351, "bond_order": 0.92, "charge": -0.05, "angle_from_the_leaving_atom": 113}]}, {"point": "saddle 1", "what": "Between the two ends of its descents, Si2–O19 forms and H43 moves from O19 to O21.", "unstable_mode_per_cm": "576i", "that_mode_mostly_changes": ["O19–H43", "O21–H43"], "free_energy_at_25_C_kJ_per_mol": {"ωB97M-V": 72.9, "PBE0-D3(BJ)": 70.1, "r²SCAN-D4": 66.2, "LC-ωPBE-D3(BJ)": 70.2, "ωB97M-V in C-PCM": 88.8}, "energy_without_thermal_terms_by_ωB97M-V_kJ_per_mol": 4.1, "note": "By ωB97M-V, with the thermal terms, it lies under a neighbouring minimum, and so is no barrier from that side.", "centre": "Si2", "centre's_charge": 1.14, "centre's_neighbours": [{"atoms": "Si2–Si11", "group": "SiH(Si)(Si), which leaves", "length_ang": 2.357, "bond_order": 0.91, "charge": -0.02}, {"atoms": "Si2–O1", "group": "OH", "length_ang": 1.712, "bond_order": 0.67, "charge": -0.81, "hydrogen_bonds_accepted": 2, "angle_from_the_leaving_atom": 122}, {"atoms": "Si2–F3", "group": "F", "length_ang": 1.744, "bond_order": 0.46, "charge": -0.64, "hydrogen_bonds_accepted": 0, "angle_from_the_leaving_atom": 92}, {"atoms": "Si2–Si4", "group": "SiH(Si)(Si)", "length_ang": 2.357, "bond_order": 0.91, "charge": -0.02, "angle_from_the_leaving_atom": 114}, {"atoms": "Si2–O19", "group": "OH", "length_ang": 1.968, "bond_order": 0.38, "charge": -0.74, "hydrogen_bonds_accepted": 2, "angle_from_the_leaving_atom": 93}], "other_changing_bonds": [{"atoms": "O19–H43", "length_ang": 1.23, "bond_order": 0.4}, {"atoms": "O21–H43", "length_ang": 1.191, "bond_order": 0.44}]}, {"point": "intermediate 1", "what": "an adduct", "molecules": "Si₁₀H₁₆O₂F⁻ + H₃PO₄ + H₃O⁺ + 2 H₂O", "free_energy_at_25_C_kJ_per_mol": {"ωB97M-V": 81.8, "PBE0-D3(BJ)": 78.8, "r²SCAN-D4": 75.0, "LC-ωPBE-D3(BJ)": 79.8, "ωB97M-V in C-PCM": 102.0}, "energy_without_thermal_terms_by_ωB97M-V_kJ_per_mol": 1.5, "centre": "Si2", "centre's_charge": 1.16, "centre's_neighbours": [{"atoms": "Si2–Si11", "group": "SiH(Si)(Si), which leaves", "length_ang": 2.362, "bond_order": 0.9, "charge": -0.02}, {"atoms": "Si2–O1", "group": "OH", "length_ang": 1.735, "bond_order": 0.64, "charge": -0.8, "hydrogen_bonds_accepted": 2, "angle_from_the_leaving_atom": 124}, {"atoms": "Si2–F3", "group": "F", "length_ang": 1.774, "bond_order": 0.44, "charge": -0.65, "hydrogen_bonds_accepted": 0, "angle_from_the_leaving_atom": 90}, {"atoms": "Si2–Si4", "group": "SiH(Si)(Si)", "length_ang": 2.36, "bond_order": 0.9, "charge": -0.02, "angle_from_the_leaving_atom": 113}, {"atoms": "Si2–O19", "group": "OH", "length_ang": 1.847, "bond_order": 0.48, "charge": -0.82, "hydrogen_bonds_accepted": 2, "angle_from_the_leaving_atom": 95}]}, {"point": "saddle 2", "what": "Between the two ends of its descents, Si2–Si11 breaks.", "unstable_mode_per_cm": "49i", "that_mode_mostly_changes": ["Si2–Si11"], "free_energy_at_25_C_kJ_per_mol": {"ωB97M-V": 83.9, "PBE0-D3(BJ)": 85.4, "r²SCAN-D4": 80.5, "LC-ωPBE-D3(BJ)": 102.9, "ωB97M-V in C-PCM": 92.8}, "energy_without_thermal_terms_by_ωB97M-V_kJ_per_mol": 26.5, "centre": "Si2", "centre's_charge": 1.54, "centre's_neighbours": [{"atoms": "Si2–Si11", "group": "SiH(Si)(Si), which leaves", "length_ang": 3.552, "bond_order": 0.09, "charge": -0.43}, {"atoms": "Si2–O1", "group": "OH", "length_ang": 1.667, "bond_order": 0.7, "charge": -0.85, "hydrogen_bonds_accepted": 2, "angle_from_the_leaving_atom": 68}, {"atoms": "Si2–F3", "group": "F", "length_ang": 1.637, "bond_order": 0.6, "charge": -0.57, "hydrogen_bonds_accepted": 1, "angle_from_the_leaving_atom": 167}, {"atoms": "Si2–Si4", "group": "SiH(Si)(Si)", "length_ang": 2.332, "bond_order": 0.92, "charge": -0.04, "angle_from_the_leaving_atom": 82}, {"atoms": "Si2–O20", "group": "OH", "length_ang": 1.659, "bond_order": 0.73, "charge": -0.85, "hydrogen_bonds_accepted": 1, "angle_from_the_leaving_atom": 83}], "other_imaginary_modes_counted_as_real_per_cm": ["5i"]}, {"point": "intermediate 2", "what": "an intermediate with the bond broken and a new group on the centre", "molecules": "Si₁₀H₁₆O₂F⁻ + H₃PO₄ + H₃O⁺ + 2 H₂O", "free_energy_at_25_C_kJ_per_mol": {"ωB97M-V": 67.2, "PBE0-D3(BJ)": 62.4, "r²SCAN-D4": 56.3, "LC-ωPBE-D3(BJ)": 82.6, "ωB97M-V in C-PCM": 77.2}, "energy_without_thermal_terms_by_ωB97M-V_kJ_per_mol": 3.0, "centre": "Si2", "centre's_charge": 1.6, "centre's_neighbours": [{"atoms": "Si2–Si11", "group": "SiH(Si)(Si), which leaves", "length_ang": 4.316, "bond_order": 0, "charge": -0.41}, {"atoms": "Si2–O1", "group": "OH", "length_ang": 1.646, "bond_order": 0.73, "charge": -0.87, "hydrogen_bonds_accepted": 1, "angle_from_the_leaving_atom": 101}, {"atoms": "Si2–F3", "group": "F", "length_ang": 1.623, "bond_order": 0.63, "charge": -0.58, "hydrogen_bonds_accepted": 0, "angle_from_the_leaving_atom": 144}, {"atoms": "Si2–Si4", "group": "SiH(Si)(Si)", "length_ang": 2.331, "bond_order": 0.91, "charge": -0.06, "angle_from_the_leaving_atom": 83}, {"atoms": "Si2–O20", "group": "OH", "length_ang": 1.639, "bond_order": 0.76, "charge": -0.88, "hydrogen_bonds_accepted": 1, "angle_from_the_leaving_atom": 44}]}, {"point": "saddle 3", "what": "Between the two ends of its descents, H44 moves from O20 to Si11.", "unstable_mode_per_cm": "864i", "that_mode_mostly_changes": ["O20–H44", "Si11–H44"], "free_energy_at_25_C_kJ_per_mol": {"ωB97M-V": 75.7, "PBE0-D3(BJ)": 69.5, "r²SCAN-D4": 56.2, "LC-ωPBE-D3(BJ)": 88.1, "ωB97M-V in C-PCM": 89.2}, "energy_without_thermal_terms_by_ωB97M-V_kJ_per_mol": 18.6, "centre": "Si2", "centre's_charge": 1.59, "centre's_neighbours": [{"atoms": "Si2–Si11", "group": "SiH(Si)(Si), which leaves", "length_ang": 4.132, "bond_order": 0, "charge": -0.22}, {"atoms": "Si2–O1", "group": "OH", "length_ang": 1.661, "bond_order": 0.7, "charge": -0.88, "hydrogen_bonds_accepted": 1, "angle_from_the_leaving_atom": 107}, {"atoms": "Si2–F3", "group": "F", "length_ang": 1.634, "bond_order": 0.61, "charge": -0.59, "hydrogen_bonds_accepted": 0, "angle_from_the_leaving_atom": 142}, {"atoms": "Si2–Si4", "group": "SiH(Si)(Si)", "length_ang": 2.337, "bond_order": 0.9, "charge": -0.07, "angle_from_the_leaving_atom": 82}, {"atoms": "Si2–O20", "group": "OH", "length_ang": 1.609, "bond_order": 0.86, "charge": -0.96, "hydrogen_bonds_accepted": 1, "angle_from_the_leaving_atom": 40}], "other_changing_bonds": [{"atoms": "Si11–H44", "length_ang": 1.854, "bond_order": 0.52}, {"atoms": "O20–H44", "length_ang": 1.237, "bond_order": 0.39}]}, {"point": "the products' complex", "molecules": "Si₁₀H₁₇O₂F + H₃PO₄ + 3 H₂O", "free_energy_at_25_C_kJ_per_mol": {"ωB97M-V": -69.6, "PBE0-D3(BJ)": -53.3, "r²SCAN-D4": -64.4, "LC-ωPBE-D3(BJ)": -59.1, "ωB97M-V in C-PCM": -61.5}, "energy_without_thermal_terms_by_ωB97M-V_kJ_per_mol": -124.3, "centre": "Si2", "centre's_charge": 1.61, "centre's_neighbours": [{"atoms": "Si2–Si11", "group": "SiH₂(Si)(Si), which leaves", "length_ang": 4.511, "bond_order": 0, "charge": 0.21}, {"atoms": "Si2–O1", "group": "OH", "length_ang": 1.634, "bond_order": 0.78, "charge": -0.89, "hydrogen_bonds_accepted": 1}, {"atoms": "Si2–F3", "group": "F", "length_ang": 1.631, "bond_order": 0.61, "charge": -0.59, "hydrogen_bonds_accepted": 0}, {"atoms": "Si2–Si4", "group": "SiH(Si)(Si)", "length_ang": 2.343, "bond_order": 0.9, "charge": -0.07}, {"atoms": "Si2–O20", "group": "OH", "length_ang": 1.629, "bond_order": 0.77, "charge": -0.9, "hydrogen_bonds_accepted": 1}]}], "barrier": {"at_25_C_kJ_per_mol": {"ωB97M-V": 83.9, "PBE0-D3(BJ)": 85.4, "r²SCAN-D4": 80.5, "LC-ωPBE-D3(BJ)": 102.9, "ωB97M-V in C-PCM": 102.0}, "range_over_the_methods_kJ_per_mol": 22.4, "that_range_as_percent_of_ωB97M-V's_barrier": 27, "by_ωB97M-V_it_runs": "from the separate reactants to saddle 2", "its_parts_by_ωB97M-V_kJ_per_mol": {"energy_in_a_vacuum": 9.1, "the_continuum": 17.3, "zero_point_energy": 2.1, "thermal_enthalpy": -0.7, "minus_T_times_entropy": 56.0}, "the_same_rise_by_the_structures'_B3LYP-D4_kJ_per_mol": 98.4}, "rates": [{"celsius": 25, "barrier_by_ωB97M-V_kJ_per_mol": 83.9, "log10_of_the_rate_per_second_with_1_mol_per_L_of_etchant": {"ωB97M-V": -1.9, "PBE0-D3(BJ)": -2.2, "r²SCAN-D4": -1.3, "LC-ωPBE-D3(BJ)": -5.2, "ωB97M-V in C-PCM": -5.1}, "log10_of_the_dilute_rate_constant_from_the_separate_reactants_by_ωB97M-V_L_per_mol_s": -1.9}, {"celsius": 80, "barrier_by_ωB97M-V_kJ_per_mol": 95.3, "log10_of_the_rate_per_second_with_1_mol_per_L_of_etchant": {"ωB97M-V": -1.2, "PBE0-D3(BJ)": -1.4, "r²SCAN-D4": -0.7, "LC-ωPBE-D3(BJ)": -4.0, "ωB97M-V in C-PCM": -4.1}}, {"celsius": 160, "barrier_by_ωB97M-V_kJ_per_mol": 113.7, "log10_of_the_rate_per_second_with_1_mol_per_L_of_etchant": {"ωB97M-V": -0.8, "PBE0-D3(BJ)": -0.7, "r²SCAN-D4": -0.2, "LC-ωPBE-D3(BJ)": -2.9, "ωB97M-V in C-PCM": -3.2}}], "net_reaction": {"about": "That bond's reaction with the neutral reagent, between separate molecules in the continuum with no explicit water, each at 1 mol/L but for water, which is pure. Against eight measured equilibria, ωB97M-V's net reactions are 28 kJ/mol (109%) too favourable for the four in which HF replaces a borate's OH, and 6 (47%) off on average for the rest.", "smiles": "O + O[Si]1(F)[SiH]2[SiH2][SiH]3[SiH2][SiH]([SiH2]2)[SiH2][SiH]1[SiH2]3 >> O[Si](O)(F)[SiH]1[SiH2][SiH]2[SiH2][SiH2][SiH2][SiH]([SiH2]2)[SiH2]1", "free_energy_at_25_C_kJ_per_mol": {"ωB97M-V": -79.3, "PBE0-D3(BJ)": -57.9, "r²SCAN-D4": -75.4, "LC-ωPBE-D3(BJ)": -62.8, "CCSD(T)": -70.1, "ωB97M-V in C-PCM": -79.3}, "energy_without_thermal_terms_by_ωB97M-V_kJ_per_mol": -103.6}, "other_saddles_or_held_points": {"about": "These are the structures' own B3LYP-D4 energies, with no thermal terms, above the reactants' complex. None is on the paths above.", "list": [{"between": ["the reactants' complex", "an adduct"], "is_a_saddle": false, "energy_kJ_per_mol": 35.4, "changing_bonds_ang": ["Si–O 3.37"]}, {"between": ["the products' complex", "intermediate 1"], "is_a_saddle": true, "energy_kJ_per_mol": 87.8, "changing_bonds_ang": ["Si–Si 3.20", "O–H 1.34", "O–H 1.11"]}, {"between": ["intermediate 2", "an adduct"], "is_a_saddle": true, "energy_kJ_per_mol": 95.3, "changing_bonds_ang": ["Si–Si 3.09", "O–H 1.47", "O–H 1.04"]}, {"between": ["an intermediate with the bond broken and a new group on the centre", "an adduct"], "is_a_saddle": true, "energy_kJ_per_mol": 110.8, "changing_bonds_ang": ["Si–Si 3.48"]}]}, "starts_in_the_search": 9168, "series": ["A bond on an edge of a ten-atom cage cut from silicon and capped with H, as on a (100) face, in which what changes is the centre's groups", "Si(OH)F–Si on an edge of a ten-atom cage cut from silicon and capped with H, as on a (100) face with each etchant"], "structures_ang": {"the separate cluster": ["O 1.305 3.374 -0.833", "Si 0.378 2.084 -1.282", "F -0.307 2.451 -2.728", "Si 1.627 0.115 -1.586", "Si 2.592 -0.420 0.487", "Si 0.909 -0.690 2.102", "Si -0.546 -2.404 1.425", "Si -1.532 -1.852 -0.633", "Si 0.149 -1.584 -2.251", "Si -2.754 0.138 -0.391", "Si -1.330 1.868 0.309", "Si -0.308 1.303 2.346", "H 2.168 3.522 -1.252", "H 2.679 0.344 -2.618", "H 3.526 0.664 0.897", "H 3.372 -1.682 0.364", "H 1.534 -1.048 3.409", "H 0.208 -3.681 1.294", "H -1.606 -2.597 2.453", "H -2.453 -2.946 -1.059", "H -0.456 -1.234 -3.565", "H 0.896 -2.862 -2.410", "H -3.392 0.508 -1.685", "H -3.831 -0.058 0.618", "H -2.070 3.157 0.424", "H -1.351 1.124 3.393", "H 0.595 2.406 2.774"], "the reactants' complex": ["O 1.783 0.427 0.452", "Si 1.390 -0.201 -1.017", "F 2.218 0.651 -2.152", "Si -0.901 0.043 -1.485", "Si -2.053 -1.225 0.120", "Si -1.413 -3.479 -0.042", "Si -1.837 -4.288 -2.205", "Si -0.619 -3.035 -3.773", "Si -1.312 -0.797 -3.637", "Si 1.678 -3.202 -3.308", "Si 2.118 -2.430 -1.134", "Si 0.881 -3.706 0.400", "O 0.944 -0.495 2.926", "O -0.390 1.655 3.361", "P -0.557 2.673 2.188", "O -0.714 4.079 2.855", "O -1.963 2.362 1.577", "O 0.558 2.618 1.187", "O 1.458 5.143 3.729", "O -2.753 3.770 -0.451", "O 2.926 3.874 1.833", "H 1.332 1.282 0.726", "H -1.279 1.480 -1.413", "H -3.520 -1.106 -0.101", "H -1.746 -0.724 1.485", "H -2.184 -4.282 0.952", "H -3.291 -4.188 -2.510", "H -1.447 -5.723 -2.288", "H -0.880 -3.553 -5.147", "H -2.766 -0.708 -3.945", "H -0.580 0.028 -4.638", "H 2.454 -2.400 -4.294", "H 2.109 -4.622 -3.428", "H 3.577 -2.501 -0.833", "H 1.273 -5.137 0.272", "H 1.185 -3.268 1.790", "H 1.312 -0.352 2.024", "H 0.365 -1.269 2.844", "H 0.116 0.783 3.168", "H 0.141 4.500 3.236", "H -2.244 2.923 0.778", "H 1.682 4.841 4.623", "H 2.122 4.714 3.127", "H -2.611 4.721 -0.315", "H -2.238 3.551 -1.245", "H 2.127 3.368 1.553", "H 3.548 3.204 2.156"], "saddle 1": ["O 1.562 -1.402 0.205", "Si 0.327 -0.358 0.766", "F 0.829 -0.691 2.403", "Si -1.880 -1.044 1.229", "Si -3.427 0.253 0.029", "Si -3.096 2.537 0.482", "Si -3.366 2.917 2.782", "Si -1.787 1.649 3.971", "Si -2.219 -0.617 3.512", "Si 0.349 2.392 3.322", "Si 0.672 1.958 1.038", "Si -0.930 3.198 -0.150", "O 4.252 -2.432 -3.126", "O 1.423 -3.427 -1.454", "P 0.743 -3.209 -2.855", "O -0.567 -2.363 -2.640", "O 1.694 -2.239 -3.675", "O 0.459 -4.491 -3.527", "O -0.059 -0.188 -1.156", "O 3.733 -0.327 -1.295", "O 1.679 0.396 -2.734", "H 2.038 -1.795 0.955", "H -2.095 -2.488 0.917", "H -3.249 0.027 -1.436", "H -4.824 -0.125 0.376", "H -4.096 3.337 -0.286", "H -3.189 4.368 3.073", "H -4.747 2.538 3.195", "H -1.971 1.898 5.432", "H -3.637 -0.880 3.894", "H -1.366 -1.497 4.358", "H 0.410 3.857 3.597", "H 1.403 1.745 4.150", "H 2.040 2.373 0.605", "H -0.769 4.655 0.112", "H -0.764 2.982 -1.617", "H 4.519 -3.294 -2.765", "H 4.870 -2.256 -3.854", "H 1.470 -2.621 -0.849", "H -0.448 -1.547 -2.068", "H 2.683 -2.377 -3.526", "H -0.816 0.375 -1.379", "H 0.829 0.158 -1.934", "H 3.100 -0.735 -0.668", "H 4.043 -1.072 -1.853", "H 2.543 0.252 -2.226", "H 1.634 -0.387 -3.327"], "intermediate 1": ["O 1.672 -1.377 0.115", "Si 0.397 -0.325 0.643", "F 0.972 -0.639 2.291", "Si -1.744 -1.127 1.230", "Si -3.401 0.094 0.098", "Si -3.156 2.390 0.550", "Si -3.380 2.735 2.861", "Si -1.709 1.537 3.995", "Si -2.030 -0.745 3.527", "Si 0.370 2.387 3.296", "Si 0.652 1.995 1.000", "Si -1.043 3.165 -0.131", "O 4.419 -2.501 -2.790", "O 1.374 -3.413 -1.583", "P 0.686 -3.088 -2.966", "O -0.537 -2.155 -2.668", "O 1.729 -2.239 -3.813", "O 0.326 -4.326 -3.682", "O 0.019 -0.159 -1.158", "O 3.653 -0.521 -1.383", "O 1.869 0.296 -3.021", "H 2.106 -1.779 0.887", "H -1.913 -2.578 0.914", "H -3.292 -0.125 -1.374", "H -4.767 -0.333 0.512", "H -4.215 3.152 -0.177", "H -3.268 4.190 3.164", "H -4.729 2.286 3.307", "H -1.867 1.769 5.463", "H -3.414 -1.092 3.964", "H -1.097 -1.578 4.335", "H 0.370 3.850 3.593", "H 1.475 1.783 4.089", "H 1.980 2.502 0.537", "H -0.956 4.632 0.117", "H -0.908 2.953 -1.603", "H 3.584 -2.641 -3.282", "H 4.570 -3.326 -2.301", "H 1.488 -2.641 -0.953", "H -0.346 -1.363 -2.041", "H 1.770 -1.257 -3.605", "H -0.683 0.475 -1.363", "H 1.138 0.282 -2.340", "H 2.946 -0.854 -0.739", "H 4.025 -1.350 -1.879", "H 1.768 1.097 -3.556", "H 3.097 -0.036 -2.083"], "saddle 2": ["O -0.643 -0.617 -0.994", "Si -0.114 -1.281 0.440", "F -0.395 -2.864 0.131", "Si -1.261 -0.750 2.400", "Si -3.031 0.749 1.996", "Si -2.596 3.011 2.458", "Si -1.382 3.190 4.456", "Si 0.695 2.133 4.178", "Si 0.247 -0.164 4.106", "Si 1.733 2.774 2.173", "Si 0.370 2.236 0.330", "Si -1.298 3.850 0.694", "O 2.842 -2.235 -6.552", "O 1.080 -0.667 -3.138", "P 2.206 -1.771 -3.074", "O 3.029 -1.548 -1.754", "O 3.228 -1.385 -4.172", "O 1.651 -3.153 -3.213", "O -0.632 -3.868 -2.465", "O 1.544 -1.299 0.489", "O -2.159 -1.916 -2.926", "H -0.616 0.371 -0.885", "H -1.875 -2.057 2.795", "H -4.159 0.268 2.846", "H -3.457 0.583 0.578", "H -3.919 3.690 2.619", "H -2.121 2.581 5.600", "H -1.185 4.632 4.781", "H 1.548 2.390 5.379", "H 1.492 -0.959 3.913", "H -0.370 -0.612 5.387", "H 3.028 2.021 2.141", "H 2.133 4.210 2.334", "H 1.192 2.930 -0.744", "H -2.219 3.980 -0.480", "H -0.907 5.255 1.039", "H 1.940 -2.043 -6.857", "H 2.921 -3.202 -6.605", "H 0.401 -0.692 -2.414", "H 2.502 -1.507 -0.907", "H 3.051 -1.742 -5.119", "H -1.305 -3.104 -2.710", "H -0.579 -3.849 -1.487", "H 1.998 -0.583 0.964", "H 0.313 -3.574 -2.801", "H -1.828 -1.323 -2.216", "H -3.091 -2.090 -2.716"], "intermediate 2": ["O -1.333 -1.907 -0.836", "Si -0.526 -1.925 0.598", "F -0.551 -3.471 1.090", "Si -1.664 -0.570 2.116", "Si -2.651 1.285 1.052", "Si -1.409 3.276 1.089", "Si -0.758 3.621 3.317", "Si 0.787 1.958 3.912", "Si -0.346 -0.094 4.005", "Si 2.583 1.968 2.398", "Si 1.992 1.553 0.161", "Si 0.506 3.324 -0.270", "O -1.567 -4.086 -2.389", "O -1.065 0.158 -2.397", "P 0.150 0.059 -3.376", "O 1.454 -0.144 -2.529", "O 0.183 1.470 -4.081", "O 0.074 -1.001 -4.416", "O 0.666 -3.367 -3.575", "O 1.076 -1.639 0.399", "O 2.292 -3.099 -1.643", "H -1.432 -2.729 -1.390", "H -2.789 -1.452 2.552", "H -3.915 1.544 1.802", "H -3.039 0.893 -0.329", "H -2.364 4.356 0.693", "H -1.940 3.593 4.226", "H -0.123 4.963 3.456", "H 1.283 2.223 5.297", "H 0.606 -1.222 4.208", "H -1.266 -0.077 5.178", "H 3.553 0.942 2.894", "H 3.265 3.282 2.626", "H 3.235 2.126 -0.493", "H 0.026 3.280 -1.690", "H 1.045 4.711 -0.102", "H -1.554 -4.941 -1.927", "H -2.362 -4.101 -2.948", "H -1.206 -0.644 -1.797", "H 1.502 0.269 -1.605", "H 0.182 2.241 -3.481", "H -0.192 -3.712 -3.175", "H 1.334 -3.253 -2.786", "H 1.378 -0.687 0.276", "H 0.454 -2.439 -3.947", "H 2.531 -3.958 -1.261", "H 1.898 -2.580 -0.901"], "saddle 3": ["O -1.392 -1.934 -0.814", "Si -0.578 -1.950 0.633", "F -0.752 -3.485 1.165", "Si -1.711 -0.538 2.111", "Si -2.626 1.335 1.021", "Si -1.243 3.227 0.987", "Si -0.757 3.689 3.236", "Si 0.670 2.021 4.062", "Si -0.444 -0.049 4.036", "Si 2.615 1.970 2.750", "Si 2.082 1.210 0.587", "Si 0.755 2.981 -0.223", "O -1.473 -4.257 -2.224", "O -1.031 0.138 -2.340", "P -0.012 0.030 -3.522", "O 1.446 0.084 -2.951", "O -0.182 1.375 -4.320", "O -0.255 -1.129 -4.428", "O 0.601 -3.374 -3.541", "O 0.998 -1.679 0.450", "O 2.138 -2.190 -1.844", "H -1.471 -2.776 -1.333", "H -2.878 -1.357 2.563", "H -3.857 1.703 1.781", "H -3.064 0.938 -0.344", "H -2.059 4.349 0.428", "H -2.017 3.756 4.032", "H -0.086 5.015 3.358", "H 0.987 2.312 5.494", "H 0.530 -1.157 4.253", "H -1.393 -0.079 5.187", "H 3.579 1.051 3.430", "H 3.231 3.332 2.837", "H 3.375 1.419 -0.173", "H 0.388 2.810 -1.660", "H 1.425 4.318 -0.147", "H -1.353 -5.051 -1.677", "H -2.259 -4.429 -2.770", "H -1.175 -0.691 -1.775", "H 1.786 -0.766 -2.519", "H -0.061 2.194 -3.806", "H -0.179 -3.794 -3.051", "H 1.253 -3.028 -2.834", "H 1.397 -0.512 0.534", "H 0.236 -2.520 -3.979", "H 3.072 -2.430 -1.741", "H 1.746 -2.080 -0.921"], "the products' complex": ["O -1.359 -2.166 -1.251", "Si -0.816 -2.379 0.275", "F -1.281 -3.872 0.740", "Si -1.905 -0.901 1.731", "Si -2.919 0.942 0.664", "Si -1.753 2.983 0.686", "Si -0.971 3.375 2.866", "Si 0.545 1.689 3.476", "Si -0.643 -0.330 3.633", "Si 2.326 1.626 1.950", "Si 1.575 1.409 -0.261", "Si 0.073 3.123 -0.782", "O 2.455 -2.535 2.281", "O -1.246 0.047 -2.673", "P -0.285 -0.094 -3.911", "O 1.190 0.003 -3.408", "O -0.519 1.239 -4.726", "O -0.570 -1.273 -4.768", "O -0.687 -3.597 -3.317", "O 0.812 -2.409 0.224", "O 2.167 -1.977 -2.119", "H -1.087 -2.798 -1.997", "H -3.046 -1.725 2.230", "H -4.172 1.188 1.434", "H -3.318 0.561 -0.717", "H -2.745 4.041 0.330", "H -2.112 3.387 3.822", "H -0.305 4.706 2.929", "H 1.091 1.983 4.834", "H 0.262 -1.456 3.991", "H -1.619 -0.173 4.749", "H 3.238 0.496 2.291", "H 3.107 2.887 2.091", "H 2.739 1.374 -1.186", "H -0.375 3.043 -2.198", "H 0.720 4.451 -0.584", "H 2.934 -1.699 2.398", "H 1.399 -2.444 1.036", "H -1.310 -0.765 -2.084", "H 1.564 -0.794 -2.875", "H -0.373 2.067 -4.235", "H 1.981 -2.662 3.119", "H 0.211 -3.954 -3.236", "H 0.835 0.133 -0.364", "H -0.605 -2.833 -3.939", "H 3.091 -1.794 -1.889", "H 1.707 -2.126 -1.257"]}, "run_times": ["search by a learned potential (OrbMol-v2) plus a model of solvation (47 atoms): 1,456 s on 32 vCPUs (AMD EPYC).", "convergence of saddles, with the descents to their ends, by B3LYP-D4 in C-PCM water, in PySCF, 8 runs (47 atoms): 3,018 to 10,464 s each on 32 vCPUs (AMD EPYC).", "relaxation of the lowest candidates by B3LYP-D4 in C-PCM water, in PySCF, 4 runs (47 atoms): 1,877 to 3,153 s each on 32 vCPUs (AMD EPYC).", "vibrations by B3LYP-D4 in C-PCM water, in PySCF, 34 runs (27 to 47 atoms): 934 to 3,987 s each on 32 vCPUs (AMD EPYC, Intel Xeon).", "def2-TZVPD single points in PySCF, in four functionals in SMD water, and in ωB97M-V also in C-PCM and a vacuum, 11 runs (47 atoms): 1,125 to 2,069 s each on 32 vCPUs (AMD EPYC, Intel Xeon).", "search by a learned potential (OrbMol-v2) plus a model of solvation, 3 runs (20 to 30 atoms): 46 to 809 s each on 16 vCPUs (AMD EPYC, Intel Xeon).", "relaxation of the lowest candidates by B3LYP-D4 in C-PCM water, in PySCF, 2 runs (27 to 30 atoms): 264 to 910 s each on 16 vCPUs (AMD EPYC).", "relaxation of the lowest candidates by B3LYP-D4 in C-PCM water, in PySCF (20 atoms): 182 s on 8 vCPUs (AMD EPYC).", "vibrations by B3LYP-D4 in C-PCM water, in PySCF (20 atoms): 343 s on 16 vCPUs (AMD EPYC).", "search by a learned potential (OrbMol-v2) plus a model of solvation (3 atoms): 10 s on 4 vCPUs (AMD EPYC).", "relaxation of the lowest candidates by B3LYP-D4 in C-PCM water, in PySCF (3 atoms): 17 s on 4 vCPUs (AMD EPYC).", "vibrations by B3LYP-D4 in C-PCM water, in PySCF (3 atoms): 7 s on 4 vCPUs (AMD EPYC).", "def2-TZVPD single points in PySCF, in four functionals in SMD water, and in ωB97M-V also in C-PCM and a vacuum, 2 runs (27 to 30 atoms): 542 to 991 s each on 8 vCPUs (AMD EPYC).", "def2-TZVPD single points in PySCF, in four functionals in SMD water, and in ωB97M-V also in C-PCM and a vacuum, 2 runs (3 to 20 atoms): 18 to 464 s each on 4 vCPUs (AMD EPYC, Intel Xeon)."]}